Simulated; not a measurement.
{"formula": "MgGeF6", "space_group": "R-3", "property": "spin–orbit splittings at the band edges", "method": {"name": "r²SCAN with spin–orbit coupling", "program": "dft", "known_error": "In our tests on 11 semiconductors with no atom heavier than tellurium, r²SCAN's split-off energies were typically 5% under the measured ones (in Carrier and Wei, arXiv:cond-mat/0403409), while its gaps are usually too narrow, and its spin splittings have had only one test against measurement (Sakano et al., arXiv:1205.3005)."}, "notes": ["The bands, and so the gap, were made self-consistent with spin–orbit coupling, with no atom moved.", "The crystal has an inversion, which with time reversal keeps every level twofold, so no band's spins are split.", "The remaining notes are on the crystal's structure and ground state.", "The gap of a halide in r²SCAN is typically 25 to 35% too narrow, by our tests."], "structure": {"cell": {"a": 5.01, "c": 13.119}, "sites": [["Mg", "3a", 0, 0, 0], ["Ge", "3b", 0, 0, 0.5], ["F", "18f", 0.0183, 0.4027, 0.2458]], "relaxed_in": "r²SCAN", "starting_structure": "a calculated one, made by putting other elements into a structure from the Materials Project or the Crystallography Open Database and relaxing it with the learned potential PET-OMat"}, "values": {"r²SCAN_gap_without_the_coupling_eV": 7.2, "r²SCAN_gap_with_the_coupling_eV": 7.19, "valence_top_at": "Γ", "conduction_bottom_at": "Γ", "valence_spin_splitting_meV": 0, "valence_spin_splitting_coefficient_α_eV_Å": 0, "conduction_spin_splitting_meV": 0, "conduction_spin_splitting_coefficient_α_eV_Å": 0}, "ground_state": {"method": "r²SCAN", "program": "dft", "energy_above_hull_meV_per_atom": 0, "magnetic_order": "none"}, "notes_on_the_results": {"notes": ["Without the coupling, neither edge is a threefold level that lies clear of the other bands, so no split-off energy is given."]}, "run_times": {"this_property": ["r²SCAN+SOC single point with band energies (8 atoms, 98 k-points, with a search for the band edges over many further k-points): 7 s on 16 vCPUs (AMD EPYC)."]}}